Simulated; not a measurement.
{"formula": "SrFeGa4", "space_group": "Pmma", "property": "altermagnetism and spin splitting", "method": {"name": "r²SCAN", "program": "dft", "known_error": "Its classing of a given order agreed with a second analysis for all 137 antiferromagnets in our tests, so it is as sure as the calculated order and structure."}, "notes": ["In the calculated order, spins are opposed in all of the Fe–Fe pairs at 3.97 Å and in none at 4.69 Å. The real crystal's pattern can be another.", "The remaining notes are on the crystal's structure and ground state.", "r²SCAN puts the magnetic metals Cr, Fe and Co too low in energy beside many of their compounds, so one that has been made can seem unstable, most of all where that element is among its competing phases.", "r²SCAN can give a metal moments that are too large, or that the real one lacks, and can choose the wrong order."], "structure": {"cell": {"a": 7.834, "b": 3.968, "c": 7.388}, "sites": [["Sr", "2e", 0.25, 0, 0.3887], ["Fe", "2e", 0.25, 0, 0.825], ["Ga", "2a", 0, 0, 0], ["Ga", "2f", 0.25, 0.5, 0.0536], ["Ga", "4j", 0.0691, 0.5, 0.7187]], "relaxed_in": "r²SCAN", "starting_structure": "a calculated one from the Alexandria database"}, "values": {"is_altermagnet": false, "largest_spin_moment_within_a_sphere_μB": 2.15}, "ground_state": {"method": "r²SCAN", "program": "dft", "energy_above_hull_meV_per_atom": 155, "magnetic_order": "antiferromagnetic"}, "notes_on_the_results": {"notes": ["It isn't an altermagnet, since a translation takes one spin's atoms to the other's, which makes the two spins' bands the same at every k-point. None of the orders that were searched is one."]}}